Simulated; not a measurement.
{"formula": "BiCu2O3", "space_group": "P2_1/c", "property": "relaxed structure and formation energy", "method": {"name": "r²SCAN", "program": "dft", "known_error": "On oxides and halides in our tests, it missed measured formation enthalpies by 0.07 eV per atom and volumes by 1% on average. Its competing phases and elements may have used any of our builds. Put on one zero, their energies agreed within 0.13 meV per atom in nine of ten, but about one magnetic run in fifty ended in another state."}, "notes": ["A learned potential took the relaxation's first steps, and DFT finished it. No distortion of lower symmetry was looked for, except any that an order of spins or orbitals brings, so the crystal may be unstable against one.", "The hull is built from a list of measured and predicted phases of these elements, in the same method. Most of those were relaxed by a learned potential and then loosely by DFT, which in a few left the potential's cell as it was.", "In our tests the cohesive energies of 22 transition metals missed by 0.4 eV per atom on average, and a compound carries its elements' errors in proportion.", "Without spin–orbit coupling, which lowers free atoms of Tl, Pb, Bi and Po, the cohesive energy is too high.", "The states at the Fermi level are averaged over about 0.1 eV.", "A label such as Cu1 counts that element's sites, in the structure's order.", "The formation energy is relative to rhombohedral Bi, fcc Cu and O₂ molecules.", "r²SCAN binds monovalent Cu in oxides too weakly against divalent Cu and the metal, by about 0.1 eV for each Cu atom in our test against measurement. So it makes Cu₂O unstable against CuO and Cu, though the real one is stable.", "Without a U, r²SCAN can turn an insulating oxide or halide with moments into a metal.", "r²SCAN can give a metal moments that are too large, or that the real one lacks, and can choose the wrong order."], "caution": "Some of these results are doubtful; see the notes after them.", "values": {"formation_energy_eV_per_atom": -0.831, "energy_above_hull_meV_per_atom": 104, "cohesive_energy_eV_per_atom": 3.93, "band_gap_eV": 0.0, "states_at_fermi_level_per_eV_per_atom": 0.23, "unenhanced_sommerfeld_coefficient_mJ_per_K2_per_mol_of_atoms": 0.54, "density_g_per_cm3": 7.8, "volume_Å3_per_atom": 13.63, "magnetic_order": "ferromagnetic", "kind_of_order_is_decided_in_this_method": true, "net_moment_μB_per_formula_unit": 1.0, "formation_energy_with_spin_orbit_eV_per_atom": -0.755, "band_gap_with_spin_orbit_eV": 0.0, "states_at_fermi_level_with_spin_orbit_per_eV_per_atom": 0.25, "dimensions_of_bonding": 3, "is_polar": false, "nearest_neighbours_Å": {"Cu–O": 1.82, "Bi–O": 2.28}, "neighbours": {"Bi": "6 O at 2.28 to 2.54 Å [BiO₆ octahedron, uneven bonds, angles 70 to 109°]", "Cu1": "4 O (2 at 1.94 and 2 at 1.97 Å) [CuO₄ square, angles 85 to 95°]", "Cu2": "2 O at 1.82 Å (180° apart)", "Cu3": "3 O (2 at 1.88 and 1 at 2.05 Å) and 2 Cu at 2.90 Å [CuO₃, flat, with angles of 101, 109 and 149°]", "O1 and O2": "2 Cu at 1.88 to 1.97 Å (108 to 118° apart) and 2 Bi at 2.28 to 2.54 Å", "O3": "2 Cu at 1.82 and 2.05 Å (108° apart) and 2 Bi at 2.31 and 2.50 Å"}, "shortest_distances_of_other_pairs_Å": {"Bi–Cu": 3.27, "Bi–Bi": 3.57}, "lowest_mixture_of_other_formulas": [{"formula": "Bi2CuO4", "space_group": "P4/ncc", "share_of_atoms": 0.583, "formation_energy_eV_per_atom": -1.162, "structure_is_from": "the Materials Project"}, {"formula": "CuO", "space_group": "C2/c", "share_of_atoms": 0.333, "formation_energy_eV_per_atom": -0.771, "structure_is_from": "the Materials Project"}, {"formula": "Cu", "share_of_atoms": 0.083}], "energy_above_that_mixture_meV_per_atom": 104}, "structure": {"cell": {"a": 6.02, "b": 5.774, "c": 10.969, "beta": 120.91}, "sites": [["Bi", "4e", 0.1437, 0.0239, 0.3932], ["Cu", "2a", 0, 0, 0], ["Cu", "2b", 0.5, 0, 0], ["Cu", "4e", 0.4833, 0.7185, 0.7567], ["O", "4e", 0.127, 0.6632, 0.6789], ["O", "4e", 0.1777, 0.2064, 0.5868], ["O", "4e", 0.499, 0.722, 0.0771]], "relaxed_in": "r²SCAN", "before_relaxation": {"source": "a guess, made by putting other elements into another crystal's structure, and relaxing or resizing it with learned potentials", "space_group": "P2_1/c", "cell": {"a": 5.927, "b": 5.91, "c": 10.82, "beta": 121.25}, "sites": [["Bi", "4e", 0.1432, 0.0259, 0.3891], ["Cu", "2a", 0, 0, 0], ["Cu", "2b", 0.5, 0, 0], ["Cu", "4e", 0.4894, 0.713, 0.7545], ["O", "4e", 0.1303, 0.6474, 0.6813], ["O", "4e", 0.1647, 0.2117, 0.5877], ["O", "4e", 0.4768, 0.7155, 0.0568]]}}, "notes_on_the_results": {"notes": ["The values with spin–orbit coupling rest on a further run, with no atom moved and the spins started along c. All the others leave it out. In our tests on four compounds of Pb, formation energies lay 0.12 eV per atom below measured enthalpies on average without the coupling, and 0.03 below with it. The coupling's change in the states at the Fermi level is only rough, above all near a band's edge, since its tetrahedra aren't corrected for the bands' curvature. The states vary steeply with energy near the Fermi level, so their average can be far from the density at that level itself.", "Through its 6 O, Bi shares edges with 2 Bi and 1 Cu, and corners with 2 Bi (Bi–O–Bi 110°) and 10 Cu. Through its 4 O, Cu1 shares edges with 2 Bi, and corners with 4 Bi and 4 Cu (Cu–O–Cu 108 to 118°). Through its 2 O, Cu2 shares corners with 4 Bi and 2 Cu (Cu–O–Cu 108°). Through its 3 O, Cu3 shares corners with 6 Bi and 3 Cu (Cu–O–Cu 108 to 118°).", "Without a learned potential's first steps, DFT ends in a similar structure, which isn't clearly lower.", "Learned potentials relaxed some other structures of this formula and put them higher, and DFT didn't calculate them, so one may still be lower.", "Its Fermi level lies about 0.5 eV below a gap of about 0.4 eV, with 2 holes between them for every 24 atoms."]}, "run_times": {"relaxation_and_ground_state": ["The learned potential PET-MAD, first guess at the structure, which DFT may not use (24 atoms): 20 s on 4 vCPUs (AMD EPYC).", "r²SCAN single point, 48 runs (spin-polarised): from 8 s (24 atoms, 60 k-points, light settings) to 3.6 min (48 atoms, 144 k-points) on 16 vCPUs, summing to 35 min.", "r²SCAN single point, 2 runs (24 atoms, 60 k-points, light settings): 20 to 21 s each on 4 vCPUs (Intel Xeon).", "r²SCAN relaxation, 7 runs (spin-polarised): from 44 s (24 atoms, 120 k-points, 3 steps) to 8.2 min (48 atoms, 144 k-points, 10 steps) on 16 vCPUs (Intel Xeon), summing to 21 min.", "r²SCAN single point with band energies, 3 runs (24 atoms, 288 k-points, spin-polarised): from 73 s (bands at 60 k-points) to 2.1 min (bands at 209 k-points) on 16 vCPUs (Intel Xeon), summing to 4.8 min.", "r²SCAN single point with density of states (24 atoms, 75 k-points, 600-point k-mesh for the density of states, spin-polarised): 53 s on 16 vCPUs (Intel Xeon).", "r²SCAN+SOC single point with density of states (24 atoms, 75 k-points, 600-point k-mesh for the density of states): 2.7 min on 16 vCPUs (Intel Xeon).", "Together these used 17 vCPU-hours."]}}